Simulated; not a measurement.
{"formula": "MgNi4As2", "space_group": "P4_2/mnm", "property": "electric field gradients and quadrupole couplings", "method": {"name": "r²SCAN", "program": "our DFT code", "known_error": "In our tests on 74 crystals, 83 quadrupole couplings of various elements lay typically 10% from the measured ones, and within 25% four times in five, though small ones can be far off."}, "notes": ["The gradients are for atoms at rest. Vzz is the tensor's principal value of largest size. A coupling is the size of eQVzz/h, for the isotope's tabulated quadrupole moment Q (Stone, IAEA, INDC(NDS)-0833, 2021).", "The gradient at Ni is less sure than the known error says. In our repeats of gradients over 0.3 × 10²¹ V/m² that passed our other checks, our DFT code's and VASP's sizes differed by over a quarter at 17 of 48 sites of Ni and 12 of 44 of Ir, against 4% of all others."], "caution": "Some of these results are doubtful; see the notes after them.", "values": {"sites": {"Mg": {"Vzz_1e21_V_per_m2": -0.94, "asymmetry": 0.62, "isotope": "25Mg", "quadrupole_coupling_size_MHz": 4.55, "highest_NQR_line_MHz": 1.28}, "Ni": {"Vzz_1e21_V_per_m2": -1.61, "asymmetry": 0.35, "isotope": "61Ni", "quadrupole_coupling_size_MHz": 6.3, "highest_NQR_line_MHz": 3.21}, "As": {"Vzz_1e21_V_per_m2": 5.58, "asymmetry": 0.48, "Vzz_axis": "at right angles to c", "isotope": "75As", "quadrupole_coupling_size_MHz": 41.9, "highest_NQR_line_MHz": 21.8}}}, "structure": {"cell": {"a": 7.146, "c": 3.644}, "sites": [["Mg", "2a", 0, 0, 0], ["Ni", "8i", 0.1652, 0.5782, 0], ["As", "4f", 0.2733, 0.2733, 0]], "relaxed_in": "r²SCAN", "starting_structure": "a calculated one, made by putting other elements into a structure from the Materials Project or the Crystallography Open Database and relaxing it with the learned potential PET-OMat"}, "ground_state": {"method": "r²SCAN", "program": "our DFT code", "energy_above_hull_meV_per_atom": 11, "magnetic_order": "none"}, "notes_on_the_results": {"notes": ["By Löwdin's projections, As's p orbital along the axis of Vzz holds 1.42 electrons, and the two across it 1.35 each on average. These counts move charge from anions to cations, so they compare only between sites with like neighbours, and to about 0.03 electron. In our tests an imbalance of under 0.2 electron followed the gradient poorly.", "At Mg and Ni, a coarser mesh of k-points may change the gradient by up to a quarter, or by 0.04 × 10²¹ V/m² where it is small."]}, "run_times": {"this_property": ["Our DFT code, r²SCAN single point with electric field gradients (14 atoms, 1,000 k-points): 23 s on 16 vCPUs (Intel Xeon).", "Our DFT code, r²SCAN single point with electric field gradients (14 atoms, 450 k-points): 32 s on 4 vCPUs (Intel Xeon).", "Our DFT code, r²SCAN single point (14 atoms, 450 k-points): 46 s on 4 vCPUs (Intel Xeon).", "Together these used 11 vCPU-minutes."]}}